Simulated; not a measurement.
{"property": "capture of carriers at a defect's level", "host": "α-Al₂O₃", "formula": "Al2O3", "space_group": "R-3c", "defect": "N on a site of O next to a vacancy of O", "symbol": "N_O–v_O", "level": "(+2/+1)", "method": "Every value is calculated by DFT, and not measured, in our plane-wave PAW DFT code. Each is under its method's name: the screened hybrid HSE06; DD-r²SCAN, which is r²SCAN with a share of 1/ε∞ = 0.322 of unscreened exact exchange; the middle-range hybrid HISS; or plain r²SCAN, whose gap is too narrow. The cell has 190 sites, on r²SCAN's lattice, with one mean-value k-point and smooth cutoffs centred on 510 eV (HSE06 and HISS) and 540 eV (DD-r²SCAN and r²SCAN). Each charge's start came from a search of many sites, shapes and spins in r²SCAN and HSE06, on an earlier build. HSE06 relaxed those starts. To find two states that a downhill path joins, one charge's structure is then given the other charge and relaxed. Each method relaxed both states at those spins, and followed each along the line through the minima, with closed shells kept unpolarised. Lower electronic states were searched for at both minima's structures, and not at the other points. The points take a looser SCF tolerance than the default, which moved a test's energy by under 0.2 meV. Where the carrier leaves its orbital on the defect, the difference of the two curves is extended as a straight line. Levels have Kumagai and Oba's correction (Phys. Rev. B 89, 195205), and count from that method's own band edges. The ions beyond the cell are added, as a second vibration that a point charge displaces, to the relaxation energies, Huang–Rhys factors, light, barriers and cross-sections. Cross-sections follow Alkauskas, Yan and Van de Walle (Phys. Rev. B 90, 075202), on each method's anharmonic curves. All take HSE06's electron–phonon coupling with the bands within 26 meV of the edge, uncorrected for the cell's charge, and a point charge's Sommerfeld factor at HSE06's harmonic mean mass. That analysis is by our own code. There is no spin–orbit coupling, dispersion term, vibrational entropy or narrowing of the gap by vibrations.", "lab_check": {"result": "This kind missed most of the marks that were set before it was compared with measurements. Only its levels passed. The figures are HSE06's, mostly for Si, Ge and GaN, and no gate oxide or silicon nitride was checked.", "levels": "Passed in HSE06 and DD-r²SCAN, and missed in the other two. 55 of 57 were found, and missed by 0.13 eV on average (10% of the gap), and by up to 0.67. DD-r²SCAN's missed by 0.13, HISS's by 0.18 and r²SCAN's by 0.28. Differences within a host missed by 0.14 eV, which is 90% of their mean size, though those over 0.2 eV had the right sign in 93% of pairs. The only three in oxides (Ga₂O₃ and ZnO) were all about 0.4 eV too shallow (34 to 71% of their depth). HSE06's gaps of GaN and AlN are 8% too narrow, and the other hybrids' 5 to 16% too wide. Oxides' gaps may be further off.", "relaxation_energies": "Missed. 20 were too large by 0.17 eV on average (53% of the measured mean), as an offset and not a factor, and the other hybrids' were larger still. In GaN about 0.07 eV of that comes from how the measured ones are defined. Changes within a host were good to 28%, and those over 0.1 eV had the right sign in 96% of pairs. Ten phonon energies were 37% too low, largely as they leave out the ions beyond the cell.", "light": "Missed. All 16 energies were too low, by 0.45 eV on average (17%; DD-r²SCAN's missed by 12% and HISS's by 11%) and by up to 1.3 in ZnO, though changes over 0.2 eV within a host all had the right sign. Ten widths in GaN were within 11% on average, but their order was unreliable.", "cross_sections": "Missed badly. 30 of 44 got a value. The 16 that release under three times their relaxation energy were off by a median factor of 10, and by up to 10⁵. The other 14 were off by a median factor of about 6,000, and by up to 10¹⁰ or more, nearly all too low, as were all 7 at attractive centres.", "barriers": "Missed. The cross-sections' own had a value for only 11, which missed by 0.02 eV on average, or as much as their size. Of the 16 classical barriers on the curves, 8 were under 0.1 eV, and the rest were 0.12 to 2.3 eV. So a high barrier or a small cross-section here doesn't show that the real capture is slow."}, "known_error": "A random sample, of 69 levels of 25 defects, was repeated in HSE06 in a cell about twice as large, at one k-point. In gaps over 2 eV the levels moved by 0.3% of the gap on average, the relaxation energies by 1.5% of their mean and the barriers by 5% of theirs. In narrower gaps those were 1.3%, 7% and 27%, the last mostly in a few cases. Cross-sections typically moved under twofold, but at worst by over 10⁵ (in Ge). By the later, fuller set of those repeats, about one in nine distances between the minima, and one in seven Huang–Rhys factors, moved by 10% or more. Searching 26 crossings in all coordinates changed their barriers by about 20% of their mean, and lowered 5 by over 0.1 eV. In a small cell, VASP's HSE06 repeated 172 sums of the two relaxation energies to 0.3% of their mean in the wider gaps, and to 0.5% in the narrower. In one more it ended in another electronic state, and was 55% higher. A barrier that rests on an extended curve is rough. Searching 61 defects again, with three times the random moves, found a lower state at 7 of their 183 stable charges (4%).", "definitions": "Q is the mass-weighted distance along the straight line from the higher charge's minimum (x = 0) to the lower's (x = 1). A charge's relaxation energy is its energy at the other's structure above its own minimum. Its phonon energy is from the cell's curvature along Q about that minimum, and its Huang–Rhys factor counts the phonons in its relaxation. A barrier on the curves is the least classical energy at which the two states meet, with the carrier at its band's edge. Tunnelling or a crossing off the line can make a real activation energy far lower, and a repulsive centre's field adds to it. Marcus's is (released − λ)²/4λ, for the mean relaxation energy λ, where the two are within twofold. A capture is inverted if it releases more than the final charge's relaxation energy. Light's energies are vertical ones, between the level and that band's edge. They're given where they lie in the gap and both charges keep the carrier on the defect, and don't show that it glows. A width is at half height, for a Gaussian. It takes one vibration along the line for all those in the cell, and so is narrower than they would give wherever soft and stiff ones both take part. A cross-section is for direct capture by many phonons alone, into one final structure, and is the coefficient over √(3kT/m), with the density-of-states mass. It leaves out capture through excited or hydrogen-like states, other vibrations, Auger capture and light, so a real one can be far larger. The carrier is taken to be in its band, though many oxides trap holes by themselves. A host's atom between the sites, with an empty site beside it, has sometimes just swung aside by about 1 Å, with its bonds whole. A small v is a vacancy.", "notes_with_values_in_HSE06_unless_they_name_another_method": ["Some of these results are doubtful; see the notes after them."], "band_gap_eV": {"HSE06": 8.11, "DD-r²SCAN": 10.15, "HISS": 9.45, "r²SCAN": 7.15}, "level_above_valence_band_eV": {"HSE06": 1.68, "DD-r²SCAN": 2.85, "HISS": 2.35, "r²SCAN": 0.97}, "distance_between_the_minima_u½Å": {"HSE06": 1.61, "DD-r²SCAN": 1.68, "HISS": 1.69, "r²SCAN": 1.54}, "longest_move_of_an_atom_Å": {"HSE06": 0.14, "DD-r²SCAN": 0.15, "HISS": 0.15, "r²SCAN": 0.14}, "part_of_each_relaxation_energy_from_ions_beyond_the_cell_eV": 0.39, "states": [{"charge": 2, "net_spin_μB": 1, "structure_in_HSE06": "One N lies on a 4-fold site of O, with 4 Al at 1.92 to 2.06 Å and 1 O at 2.45 Å. A 4-fold site of O is empty, 2.40 Å from the N.", "relaxation_energy_eV": {"HSE06": 1.46, "DD-r²SCAN": 1.61, "HISS": 1.62, "r²SCAN": 1.31}, "phonon_energy_meV": {"HSE06": 58, "DD-r²SCAN": 59, "HISS": 59, "r²SCAN": 58}, "Huang_Rhys_factor": {"HSE06": 22.0, "DD-r²SCAN": 24.0, "HISS": 24.0, "r²SCAN": 19.0}}, {"charge": 1, "net_spin_μB": 0, "structure_in_HSE06": "One N lies on a 4-fold site of O, with 4 Al at 1.85 to 1.93 Å. A 4-fold site of O is empty, 2.33 Å from the N.", "relaxation_energy_eV": {"HSE06": 1.55, "DD-r²SCAN": 1.66, "HISS": 1.68, "r²SCAN": 1.48}, "phonon_energy_meV": {"HSE06": 64, "DD-r²SCAN": 64, "HISS": 64, "r²SCAN": 64}, "Huang_Rhys_factor": {"HSE06": 22.0, "DD-r²SCAN": 24.0, "HISS": 24.0, "r²SCAN": 21.0}}], "electron_capture": {"reaction": "N_O–v_O(+2) + e⁻ → N_O–v_O(+1)", "centre": "attractive", "energy_released_eV": {"HSE06": 6.43, "DD-r²SCAN": 7.3, "HISS": 7.09, "r²SCAN": 6.18}, "barrier_on_the_curves_eV": {"HSE06": "over 2.5", "DD-r²SCAN": "over 2.5", "HISS": "over 2.5", "r²SCAN": "over 2.5"}, "Marcus's_barrier_eV": {"HSE06": "over 2.5", "DD-r²SCAN": "over 2.5", "HISS": "over 2.5", "r²SCAN": "over 2.5"}, "emitted_light_eV": {"HSE06": 4.88, "DD-r²SCAN": 5.64, "HISS": 5.42, "r²SCAN": 4.7}, "its_width_at_0_K_eV": {"HSE06": 0.79, "DD-r²SCAN": 0.81, "HISS": 0.81, "r²SCAN": 0.78}, "absorbed_light_that_frees_the_carrier_eV": {"HSE06": 7.89, "DD-r²SCAN": 8.91, "HISS": 8.72}, "doubts_on_the_cross_section": "In HSE06 the capture releases over three times its relaxation energy, where one vibration gives far too little, and other routes usually take over. An attractive centre often captures much faster through its hydrogen-like states.", "direct_multiphonon_cross_section_at_300_K_cm²": {"HSE06": "under 1e-24", "DD-r²SCAN": "under 1e-24", "HISS": "under 1e-24", "r²SCAN": "under 1e-24"}, "in_HSE06": {"coupling_eV_per_u½Å": 0.012, "coupling_taken_at": "N_O–v_O(+1)", "Sommerfeld_factor_at_300_K": 20.0}}, "hole_capture": {"reaction": "N_O–v_O(+1) + h⁺ → N_O–v_O(+2)", "centre": "repulsive", "energy_released_eV": {"HSE06": 1.68, "DD-r²SCAN": 2.85, "HISS": 2.35, "r²SCAN": 0.97}, "barrier_on_the_curves_eV": {"HSE06": 0.01, "HISS": 0.09, "r²SCAN": 0.03}, "Marcus's_barrier_eV": {"HSE06": 0.01, "DD-r²SCAN": 0.23, "HISS": 0.07, "r²SCAN": 0.03}, "emitted_light_eV": {"HSE06": 0.22, "DD-r²SCAN": 1.24, "HISS": 0.73}, "its_width_at_0_K_eV": {"DD-r²SCAN": 0.79}, "absorbed_light_that_frees_the_carrier_eV": {"HSE06": 3.23, "DD-r²SCAN": 4.51, "HISS": 4.03, "r²SCAN": 2.45}, "direct_multiphonon_cross_section_at_300_K_cm²": {"HSE06": 1.2e-17, "DD-r²SCAN": 1.1e-19, "HISS": 2.5e-18, "r²SCAN": 6.4e-18}, "its_range_among_the_hybrids_in_decades": 2.0, "in_HSE06": {"coupling_eV_per_u½Å": 0.041, "coupling_taken_at": "N_O–v_O(+2)", "Sommerfeld_factor_at_300_K": 0.0013, "coefficient_at_300_K_cm³_per_s": 9.2e-11, "cross_section_cm²": {"150 K": 1.6e-18, "450 K": 2.8e-17}, "its_activation_energy_near_300_K_eV": 0.06}}, "agreement_between_methods": {"the_level_lies": {"in the gap's lower half": "HSE06, DD-r²SCAN, HISS and r²SCAN"}, "the_lower_barrier_on_the_curves_is": {"the hole's": "HSE06, DD-r²SCAN, HISS and r²SCAN"}, "the_electron's_capture_is": {"inverted": "HSE06, DD-r²SCAN, HISS and r²SCAN"}, "the_hole's_capture_is": {"inverted": "HSE06, DD-r²SCAN and HISS", "not inverted": "r²SCAN"}, "range_of_λ_among_the_hybrids_as_percent_of_its_mean": 9}, "atoms_in_HSE06": {"orbital_that_takes_the_carrier": "By Löwdin's projections at x = 0.5 and one k-point, which can make like atoms differ, it has 70% on N1 (mostly p), and 1% on the half of the atoms that is furthest from the defect.", "bonds_and_near_distances_that_change_most_Å_from_+2_to_+1": ["Al4–N1 2.064 → 1.870", "O4–Al3 1.930 → 2.049", "Al7–O2 2.068 → 1.961", "Al4–Al1 2.946 → 2.839", "Al1–O1 1.972 → 2.059", "Al2–N1 1.925 → 1.845", "Al2–O3 1.916 → 1.992", "Al5–Al1 3.143 → 3.073", "Al4–Al6 3.077 → 3.126"], "shortest_distances_between_a_vacancy's_neighbours_Å": ["Al–Al 2.95 → 2.84 (2.65 in the perfect crystal)", "Al–Al 3.08 → 3.13 (2.79 in the perfect crystal)", "Al–Al 3.14 → 3.07 (2.79 in the perfect crystal)", "Al–Al 3.74 → 3.74 (3.22 in the perfect crystal)", "Al–Al 3.91 → 3.90 (3.50 in the perfect crystal)", "Al–Al 3.97 → 3.93 (3.50 in the perfect crystal)"], "columns": "atom | place at x = 0, in Å from the defect's middle | move to x = 1, in Å | moments at x = 0 and 1, in μB | Bader charges likewise", "nearest_atoms": ["N1 | -1.03 -0.61 0.04 | 0.05 0.06 -0.05 | 0.70 0.00 | -1.73 -2.41", "Al1 | -0.59 0.64 1.43 | 0.03 -0.06 -0.03 | 0.02 0.00 | 2.56 2.55", "Al2 | -0.41 -2.16 -0.92 | 0.01 0.06 0.08 | 0.03 0.00 | 2.58 2.57", "Al3 | -2.85 -0.78 0.85 | 0.10 0.04 -0.09 | 0.02 0.00 | 2.58 2.57", "Al4 | -0.50 0.64 -1.52 | -0.08 -0.06 0.07 | 0.04 0.00 | 2.56 2.55", "Al5 | 2.07 -0.96 0.96 | -0.01 0.00 0.01 | 0.00 0.00 | 2.56 2.56", "Al6 | 2.11 2.20 -1.04 | -0.04 -0.02 0.00 | 0.00 0.00 | 2.56 2.56", "O1 | -1.08 1.84 -0.06 | -0.05 0.08 0.00 | 0.02 0.00 | -1.72 -1.73", "O2 | 0.50 -0.74 2.06 | 0.06 -0.02 0.09 | 0.05 0.00 | -1.70 -1.74", "O3 | 0.32 -3.38 -2.21 | -0.01 0.00 0.02 | 0.00 0.00 | -1.72 -1.72", "O4 | -4.28 -0.77 2.14 | 0.01 0.00 -0.01 | 0.00 0.00 | -1.72 -1.72", "Al7 | 1.96 -0.77 3.53 | -0.01 -0.01 0.01 | 0.00 0.00 | 2.58 2.58"]}, "curves_in_HSE06": {"columns": "x | Q in u½Å | the cell's energy in eV above its own minimum, of N_O–v_O(+2) | of N_O–v_O(+1). Brackets mark a point that the curve leaves out, as one charge's electrons are changing their state there or before it, and a dash one that wasn't obtained.", "points": ["-1.59 | -2.55 | 2.599 | 7.033", "-1.16 | -1.87 | 1.398 | 5.031", "-0.76 | -1.22 | 0.597 | 3.404", "-0.36 | -0.58 | 0.138 | 2.097", "0.00 | 0.00 | 0.000 | 1.155", "0.25 | 0.40 | 0.066 | 0.661", "0.50 | 0.80 | 0.266 | 0.299", "0.75 | 1.20 | 0.600 | 0.076", "1.00 | 1.61 | 1.067 | 0.000", "1.34 | 2.15 | 1.890 | 0.148", "1.68 | 2.70 | (2.699) | 0.612", "2.02 | 3.24 | – | 1.414", "2.36 | 3.79 | – | 2.618"]}, "host_crystal": {"primitive_cell_Å": ["-4.7596 0.0000 0.0000", "2.3798 -4.1219 0.0000", "-2.3798 1.3740 4.3321"], "supercell_matrix": [[-2, -3, -1], [0, 2, -1], [3, 0, -1]], "nearest_image_Å": 12.7, "means_over_directions_in_r²SCAN": {"optical_permittivity": 3.1, "static_permittivity": 10.1, "mean_longitudinal_optical_phonon_meV": 108}, "masses_of_one_band_and_valley_in_HSE06": {"electron": {"density_of_states": 0.38, "harmonic_mean": 0.38}, "hole": {"density_of_states": 2.1, "harmonic_mean": 0.9}}}, "notes_on_the_results": {"notes_with_values_in_HSE06_unless_they_name_another_method": ["This N_O–v_O(+2) lies 0.22 eV above the lowest that was found at that charge, and so is metastable. The level between the two charges' lowest states is at 1.90 eV from the valence band's edge."]}, "run_times": ["HSE06 relaxation and search for lower electronic states in our DFT code, 4 runs (189 atoms): 18 to 30 s each on one H100.", "HSE06 in our DFT code: both charges' relaxations, the points of both curves, and the searches for lower electronic states (189 atoms): 139 s on one H100.", "HSE06 relaxation of the perfect supercell, and band edges in the primitive cell, in our DFT code (190 atoms): 22 s on one H200.", "HSE06 electron–phonon couplings with the band edges in our DFT code (189 atoms): 108 s on one H100.", "DD-r²SCAN in our DFT code: both charges' relaxations, the points of both curves, and the searches for lower electronic states (189 atoms): 233 s on one H100.", "DD-r²SCAN relaxation of the perfect supercell, and band edges in the primitive cell, in our DFT code (190 atoms): 14 s on one H200.", "HISS in our DFT code: both charges' relaxations, the points of both curves, and the searches for lower electronic states (189 atoms): 219 s on one H100.", "HISS relaxation of the perfect supercell, and band edges in the primitive cell, in our DFT code (190 atoms): 28 s on one H200.", "r²SCAN in our DFT code: both charges' relaxations, the points of both curves, and the searches for lower electronic states (189 atoms): 599 s on 32 vCPUs (AMD EPYC 9755).", "r²SCAN relaxation of the perfect supercell, and band edges in the primitive cell, in our DFT code (190 atoms): 12 s on 32 vCPUs (AMD EPYC)."]}